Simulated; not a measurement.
{"formula": "MgMnAu4", "space_group": "P4/mmm", "property": "altermagnetism and spin splitting", "method": {"name": "r²SCAN", "program": "dft", "known_error": "Its classing of a given order agreed with a second analysis for all 137 antiferromagnets in our tests, so it is as sure as the calculated order and structure."}, "notes": ["The values leave out spin–orbit coupling.", "The remaining notes are on the crystal's structure and ground state.", "r²SCAN can give a metal moments that are too large, or that the real one lacks, and can choose the wrong order."], "structure": {"cell": {"a": 3.43, "c": 8.759}, "sites": [["Mg", "1a", 0, 0, 0], ["Mn", "1d", 0.5, 0.5, 0.5], ["Au", "2g", 0, 0, 0.3413], ["Au", "2h", 0.5, 0.5, 0.1633]], "relaxed_in": "r²SCAN", "starting_structure": "a calculated one from the Alexandria database"}, "values": {"is_altermagnet": false, "largest_spin_moment_within_a_sphere_μB": 4.2}, "ground_state": {"method": "r²SCAN", "program": "dft", "energy_above_hull_meV_per_atom": 9, "magnetic_order": "antiferromagnetic"}, "notes_on_the_results": {"notes": ["In the calculated order, spins are parallel out to 7.67 Å, and opposed in all of the Mn–Mn pairs at 8.76 Å and in all at 9.41 Å. The real crystal's pattern can be another.", "It isn't an altermagnet, since a translation takes one spin's atoms to the other's, which makes the two spins' bands the same at every k-point. None of the orders that were searched is one."]}}